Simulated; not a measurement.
{"material": "amorphous SiO₂/largely crystalline HfO₂ with an oxide layer of 50% La and 50% Nb, at 10.9×10¹⁴ cations/cm²", "family": "thinner and thicker dipole layers between amorphous silica and largely crystalline hafnia", "design": {"dopant": "La", "codopant": "Nb", "share": 50, "cations": 12}, "added_cations_1e14_per_cm2": {"La": 5.44, "Nb": 5.44}, "method": "Learned potentials made this structure. NEP89 quenched the two films, and PET-MAD relaxed them, and then, with every mass set to 25 u, melted the middle of the stack at 5000 K, held it at 3200 K for 4.5 ps, cooled it to 1400 K in 9 ps and then to 100 K, and relaxed it. r²SCAN at 500 eV (PAW, Γ point, dipole correction) then relaxed it for up to 12 steps, towards 0.12 eV/Å. Atoms tagged 0 stayed where the potentials put them, and those tagged 2 moved as one body. The undoped stacks' and crystalline oxides' values were calculated beforehand in the DFT code, with the same PAW files. A threshold shift is the vacuum step of a blank, which is the same stack with a layer of HfO₂, less this stack's. The blank's layer has as many cations as this one. What HSE06 adds to the blank is taken from a blank with eight. No cell was tested for whether bonds still join the silica to the hafnia.", "check_against_measurements": "At this dose the method failed its check. With La, Al and Y, mean shifts from the blank were 0.37 V off, where predicting no shift gives 0.29, though the three came out in the measured order. From the stack with no layer, which wasn't the check's zero, they were 0.20 V off. The measured values were interpolated or scaled from other doses, and the other elements and quantities are unchecked at this one. Measured with La alone, in other stacks: −55 mV for each 10¹⁴/cm² (Suarez-Segovia et al., IEEE Electron Device Letters), and −0.35 V from a cap of unknown dose (Sato et al., VLSI Symposium 2008). No measured shift was compared for Nb.", "limits": "There is no silicon channel, gate metal or fixed charge, and the layer was put at the interface by hand. The potentials have no explicit long-range electrostatics. PET-MAD's energies favour large dipoles more than r²SCAN's do, so it probably exaggerates differences between layers. The slab's free faces can set its gap. The melt's height is fixed by an assumed volume for each oxide, which the added thickness mostly repeats.", "note": "This is one small glass. Its step scatters from glass to glass by 0.6 to 1.2 V, depending on the layer, so only the mean of many is a prediction. A state's shares are as the DFT code divides it among the atoms, and another division would give other shares.", "zero_of_the_shifts": "The blank only adds HfO₂ to HfO₂, which should shift nothing, yet its vacuum step lies 0.41 ± 0.05 V from that of the stack with no layer, for an unknown cause. So the zero of these shifts is unsure by about that much, and those from the blank were mostly more negative than the measured ones.", "threshold_shift_of_all_cells_V": {"mean": -0.447, "standard_error": 0.075, "cells": 128, "mean_from_the_stack_with_no_layer": -0.037}, "r2SCAN": {"vacuum_step_hafnia_less_silica_eV": -0.829, "slab_gap_eV": 2.77, "highest_filled_state_shares": {"O": 0.95, "Si": 0.0, "Hf": 0.05, "Nb": 0.0, "La": 0.0}, "lowest_empty_state_shares": {"O": 0.31, "Si": 0.0, "Hf": 0.02, "Nb": 0.65, "La": 0.02}, "threshold_shift_V": -1.449, "largest_force_left_eV_per_angstrom": 0.115, "dopants": {"La": {"effective_coordination_number": 5.25, "oxygen_bond_angstrom": 2.44, "share_of_its_oxygens_on_Si": 0.25, "share_of_its_oxygens_on_Hf": 0.56}, "Nb": {"effective_coordination_number": 4.98, "oxygen_bond_angstrom": 1.945, "share_of_its_oxygens_on_Si": 0.2, "share_of_its_oxygens_on_Hf": 0.44}}, "Si_O_Si_bridges": 43, "oxygens_on_one_Si": 10, "O_O_bonds": 0}, "structure_from_the_learned_potentials": {"cell_angstrom": [10.5, 10.5, 31.0], "elements": "O O O Si O O Si O O Si Si Si O O Si Si O Si O Si O Si Si Si O O Si O Si O O O Si Si O O Si O O Si O O Si O O O O O O O O O O Si O Si Si O O Si O O O O O O O O Si O O O O Hf Hf O O O O O O O O Hf Hf O O Hf O O O Hf O O O O Hf Hf O O O O Hf O Hf O O O Hf O Hf Hf O O O O O Hf Hf Hf O O O Hf Hf O O Hf O Hf O O O Hf O Hf O O O O Hf O Hf O Nb O O La La O O O Nb O O O Nb O O O O O O La O Nb Nb Nb O O La O O O O O O La La O", "tags": "011011110011110001000010000011011101011110111101000011001110011110001010212112212221211212111111112222111222212212111221122122111222221121122211111111111111111111111111111111111111", "positions_angstrom": [[9.99, 1.163, 5.25], [5.125, 4.759, 11.787], [3.101, 2.903, 11.736], [6.334, 0.602, 7.04], [10.342, 8.071, 9.204], [9.253, 6.971, 11.363], [10.445, 6.863, 10.326], [2.451, 0.509, 11.236], [8.33, 4.993, 7.743], [7.31, 4.896, 9.007], [0.106, 1.436, 9.081], [6.285, 7.921, 9.419], [0.373, 9.528, 11.546], [0.742, 2.324, 10.36], [10.016, 8.405, 7.631], [2.273, 7.023, 6.86], [2.165, 5.665, 5.962], [8.871, 4.75, 13.786], [5.89, 4.426, 8.327], [10.462, 2.546, 6.04], [2.137, 4.033, 8.032], [7.879, 7.685, 5.817], [6.776, 2.72, 14.199], [8.198, 4.75, 6.126], [9.816, 9.944, 7.13], [5.176, 10.099, 6.488], [4.969, 8.501, 6.71], [7.59, 0.715, 6.022], [6.687, 4.198, 11.831], [6.817, 6.407, 9.433], [8.616, 7.689, 7.255], [6.308, 1.24, 14.761], [1.105, 5.892, 12.911], [1.521, 9.889, 10.455], [2.608, 6.528, 8.386], [7.453, 4.058, 10.38], [9.007, 10.452, 5.805], [7.267, 8.897, 13.098], [3.017, 5.047, 10.314], [7.885, 10.352, 9.697], [3.285, 0.59, 14.77], [3.49, 7.952, 6.266], [6.368, 9.487, 11.933], [4.117, 2.62, 17.146], [9.15, 0.842, 9.563], [7.668, 5.131, 12.737], [8.546, 9.016, 5.054], [1.03, 7.144, 13.881], [6.987, 0.029, 8.405], [0.841, 7.789, 6.91], [8.214, 6.169, 5.283], [1.482, 3.083, 5.679], [5.629, 8.341, 10.905], [3.519, 4.436, 11.706], [6.249, 7.796, 5.972], [5.566, 3.624, 6.928], [1.974, 5.237, 9.096], [8.965, 5.943, 14.892], [1.073, 0.13, 9.054], [2.477, 4.132, 6.447], [10.492, 2.224, 7.622], [6.592, 2.755, 12.571], [7.739, 8.713, 9.61], [2.566, 8.707, 10.21], [10.397, 4.775, 13.104], [5.664, 2.043, 7.24], [4.088, 3.887, 6.3], [4.992, 8.235, 8.299], [1.801, 1.931, 11.593], [6.736, 4.058, 5.879], [0.397, 5.51, 9.453], [9.41, 3.754, 5.696], [3.58, 0.458, 23.933], [10.244, 0.485, 21.98], [2.168, 5.714, 24.418], [2.391, 9.263, 22.365], [2.371, 5.366, 22.266], [8.788, 2.216, 25.897], [8.79, 9.212, 25.898], [6.341, 6.239, 16.572], [1.053, 0.465, 24.132], [6.304, 3.966, 24.133], [0.731, 9.216, 25.944], [4.566, 8.719, 19.329], [10.084, 0.464, 25.525], [7.516, 4.492, 19.977], [4.637, 8.786, 21.366], [2.169, 9.214, 24.418], [5.494, 9.52, 16.161], [8.789, 5.716, 25.9], [5.001, 4.942, 18.487], [8.606, 3.991, 21.706], [10.179, 5.245, 21.974], [3.862, 7.926, 17.55], [7.537, 5.779, 22.324], [8.025, 10.252, 17.453], [9.94, 7.343, 21.973], [6.816, 0.652, 21.231], [8.832, 7.459, 23.94], [3.539, 9.212, 25.891], [8.832, 0.46, 23.941], [0.73, 2.216, 25.945], [1.101, 3.805, 21.507], [4.971, 1.411, 21.378], [6.887, 5.807, 18.546], [6.305, 0.467, 24.132], [3.579, 3.962, 23.934], [1.051, 3.964, 24.13], [4.832, 7.464, 25.519], [10.205, 2.502, 22.296], [7.42, 9.216, 24.425], [2.167, 2.216, 24.417], [9.934, 3.456, 20.028], [5.978, 2.215, 25.946], [1.09, 7.32, 21.008], [1.458, 2.738, 15.919], [1.294, 0.712, 20.691], [4.832, 0.464, 25.518], [10.084, 3.964, 25.524], [8.57, 3.095, 18.581], [2.514, 2.349, 22.267], [1.054, 7.464, 24.131], [6.305, 7.466, 24.134], [3.199, 0.406, 21.532], [4.832, 3.964, 25.518], [5.979, 5.714, 25.946], [1.19, 1.87, 13.103], [4.801, 7.35, 15.989], [8.824, 0.062, 20.62], [7.419, 2.216, 24.424], [3.537, 2.213, 25.888], [3.539, 5.716, 25.889], [0.732, 5.714, 25.944], [10.084, 7.464, 25.524], [8.725, 5.036, 17.632], [6.405, 7.452, 21.688], [3.581, 7.46, 23.933], [4.858, 6.177, 21.933], [7.049, 9.322, 22.321], [8.829, 3.963, 23.941], [7.419, 5.715, 24.426], [5.978, 9.217, 25.946], [2.988, 7.352, 21.768], [9.8, 1.721, 17.693], [8.467, 9.154, 19.187], [9.572, 8.525, 15.922], [10.033, 0.532, 14.891], [9.589, 8.486, 13.133], [3.365, 7.9, 12.011], [2.678, 5.268, 12.872], [3.343, 7.185, 19.827], [6.112, 7.254, 19.678], [4.906, 10.249, 14.529], [1.224, 6.689, 11.429], [8.333, 3.316, 14.424], [7.135, 0.158, 11.096], [9.788, 10.3, 16.663], [3.595, 0.017, 19.437], [1.273, 0.156, 16.669], [7.259, 1.829, 19.498], [5.023, 10.147, 12.59], [0.578, 6.408, 17.154], [10.251, 9.168, 22.6], [2.573, 5.763, 18.312], [4.272, 8.334, 14.275], [5.086, 4.104, 16.673], [9.384, 6.607, 16.67], [1.372, 1.294, 14.954], [3.805, 5.54, 16.143], [6.457, 9.828, 19.49], [5.967, 1.026, 17.735], [8.249, 7.503, 18.057], [6.782, 3.279, 17.322], [8.494, 7.818, 20.645], [2.218, 3.776, 19.801], [5.721, 3.767, 14.858], [10.158, 9.459, 18.533], [4.512, 3.948, 21.781], [1.596, 1.652, 18.524], [7.447, 2.318, 22.259]]}, "structure_after_r2SCAN": {"cell_angstrom": [10.5, 10.5, 31.0], "elements": "O O O Si O O Si O O Si Si Si O O Si Si O Si O Si O Si Si Si O O Si O Si O O O Si Si O O Si O O Si O O Si O O O O O O O O O O Si O Si Si O O Si O O O O O O O O Si O O O O Hf Hf O O O O O O O O Hf Hf O O Hf O O O Hf O O O O Hf Hf O O O O Hf O Hf O O O Hf O Hf Hf O O O O O Hf Hf Hf O O O Hf Hf O O Hf O Hf O O O Hf O Hf O O O O Hf O Hf O Nb O O La La O O O Nb O O O Nb O O O O O O La O Nb Nb Nb O O La O O O O O O La La O", "tags": "011011110011110001000010000011011101011110111101000011001110011110001010212112212221211212111111112222111222212212111221122122111222221121122211111111111111111111111111111111111111", "positions_angstrom": [[9.99, 1.163, 5.25], [5.112, 4.788, 11.729], [3.166, 2.878, 11.636], [6.334, 0.602, 7.04], [10.346, 8.079, 9.198], [9.239, 6.984, 11.353], [10.43, 6.87, 10.319], [2.451, 0.501, 11.224], [8.33, 4.993, 7.743], [7.31, 4.896, 9.007], [0.14, 1.425, 9.057], [6.304, 7.924, 9.4], [0.385, 9.505, 11.51], [0.783, 2.34, 10.295], [10.016, 8.405, 7.631], [2.273, 7.023, 6.86], [2.165, 5.665, 5.962], [8.827, 4.828, 13.712], [5.89, 4.426, 8.327], [10.462, 2.546, 6.04], [2.137, 4.033, 8.032], [7.879, 7.685, 5.817], [6.749, 2.804, 14.143], [8.198, 4.75, 6.126], [9.816, 9.944, 7.13], [5.176, 10.099, 6.488], [4.969, 8.501, 6.71], [7.59, 0.715, 6.022], [6.667, 4.212, 11.78], [6.809, 6.401, 9.436], [8.616, 7.689, 7.255], [6.296, 1.334, 14.731], [1.087, 5.886, 12.886], [1.537, 9.881, 10.439], [2.608, 6.528, 8.386], [7.466, 4.04, 10.354], [9.007, 10.452, 5.805], [7.204, 8.885, 13.113], [2.995, 5.066, 10.301], [7.93, 10.332, 9.664], [3.279, 0.705, 14.651], [3.49, 7.952, 6.266], [6.385, 9.511, 11.909], [4.054, 2.768, 17.02], [9.188, 0.823, 9.524], [7.616, 5.179, 12.668], [8.546, 9.016, 5.054], [1.031, 7.137, 13.852], [6.987, 0.029, 8.405], [0.841, 7.789, 6.91], [8.214, 6.169, 5.283], [1.482, 3.083, 5.679], [5.659, 8.37, 10.878], [3.515, 4.423, 11.67], [6.249, 7.796, 5.972], [5.566, 3.624, 6.928], [1.95, 5.242, 9.084], [8.912, 6.082, 14.749], [1.105, 0.121, 9.03], [2.477, 4.132, 6.447], [10.492, 2.224, 7.622], [6.593, 2.772, 12.512], [7.766, 8.696, 9.551], [2.585, 8.704, 10.177], [10.357, 4.793, 13.055], [5.664, 2.043, 7.24], [4.088, 3.887, 6.3], [4.992, 8.235, 8.299], [1.834, 1.946, 11.524], [6.736, 4.058, 5.879], [0.375, 5.522, 9.427], [9.41, 3.754, 5.696], [3.503, 0.655, 23.714], [10.172, 0.678, 21.787], [2.09, 5.912, 24.199], [2.323, 9.46, 22.149], [2.291, 5.561, 22.045], [8.711, 2.413, 25.679], [8.713, 9.409, 25.68], [6.304, 6.33, 16.396], [0.975, 0.662, 23.914], [6.226, 4.163, 23.914], [0.653, 9.413, 25.726], [4.498, 8.89, 19.121], [10.007, 0.661, 25.306], [7.445, 4.634, 19.776], [4.562, 8.976, 21.15], [2.091, 9.412, 24.2], [5.466, 9.591, 16.001], [8.712, 5.913, 25.681], [4.968, 5.082, 18.327], [8.537, 4.182, 21.505], [10.109, 5.433, 21.767], [3.846, 8.031, 17.356], [7.451, 5.956, 22.108], [7.981, 10.386, 17.27], [9.894, 7.531, 21.781], [6.739, 0.846, 21.026], [8.754, 7.656, 23.722], [3.461, 9.409, 25.672], [8.755, 0.657, 23.723], [0.653, 2.413, 25.727], [1.031, 3.994, 21.291], [4.896, 1.603, 21.14], [6.836, 5.977, 18.382], [6.227, 0.664, 23.914], [3.502, 4.159, 23.716], [0.974, 4.162, 23.911], [4.755, 7.662, 25.301], [10.137, 2.698, 22.094], [7.343, 9.413, 24.207], [2.089, 2.413, 24.199], [9.871, 3.632, 19.825], [5.901, 2.412, 25.727], [1.022, 7.52, 20.792], [1.433, 2.865, 15.807], [1.224, 0.903, 20.494], [4.754, 0.661, 25.3], [10.007, 4.161, 25.305], [8.52, 3.245, 18.385], [2.45, 2.545, 22.048], [0.976, 7.661, 23.913], [6.228, 7.663, 23.916], [3.128, 0.593, 21.32], [4.755, 4.161, 25.3], [5.901, 5.911, 25.728], [1.186, 1.985, 13.005], [4.784, 7.456, 15.804], [8.754, 0.231, 20.42], [7.341, 2.413, 24.206], [3.46, 2.41, 25.67], [3.462, 5.913, 25.671], [0.654, 5.911, 25.726], [10.007, 7.661, 25.305], [8.665, 5.181, 17.469], [6.335, 7.646, 21.492], [3.504, 7.657, 23.714], [4.783, 6.372, 21.713], [6.97, 9.519, 22.108], [8.752, 4.16, 23.723], [7.342, 5.912, 24.208], [5.901, 9.414, 25.727], [2.912, 7.544, 21.56], [9.761, 1.852, 17.517], [8.386, 9.322, 19.021], [9.537, 8.661, 15.773], [10.033, 0.654, 14.764], [9.57, 8.518, 13.134], [3.383, 7.813, 11.925], [2.645, 5.218, 12.835], [3.285, 7.365, 19.629], [6.047, 7.438, 19.485], [4.889, 10.352, 14.388], [1.21, 6.674, 11.401], [8.295, 3.409, 14.386], [7.255, 0.122, 11.097], [9.756, 10.461, 16.536], [3.527, 0.198, 19.209], [1.261, 0.277, 16.535], [7.21, 1.983, 19.294], [5.063, 10.288, 12.471], [0.507, 6.558, 17.032], [10.189, 9.362, 22.409], [2.523, 5.944, 18.112], [4.232, 8.437, 14.094], [5.035, 4.238, 16.517], [9.325, 6.768, 16.526], [1.378, 1.41, 14.845], [3.769, 5.666, 15.953], [6.382, 10.0, 19.3], [5.903, 1.17, 17.542], [8.172, 7.659, 17.872], [6.737, 3.384, 17.11], [8.43, 7.975, 20.458], [2.186, 3.978, 19.595], [5.658, 3.869, 14.703], [10.089, 9.576, 18.366], [4.426, 4.14, 21.527], [1.628, 1.833, 18.323], [7.377, 2.501, 22.043]]}, "run_times": ["melt and quench of 2 cells with the learned potential PET-MAD, 64 runs (180 atoms): 2,250 to 5,180 s each on 4 vCPUs (AMD EPYC, Intel Xeon).", "r²SCAN relaxation, 128 runs (180 atoms): 137 to 967 s each on 16 vCPUs (AMD EPYC, Intel Xeon).", "HSE06 single point, 4 runs (180 atoms): 591 to 1,078 s each on 16 vCPUs (AMD EPYC, Intel Xeon)."]}